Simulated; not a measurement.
{"formula": "BaSr2RuO5", "space_group": "Immm", "property": "magnetocrystalline anisotropy and orbital moments", "method": {"name": "r²SCAN with spin–orbit coupling, by second variation with a local stand-in for r²SCAN's exchange–correlation kernel in the spins' response", "program": "dft", "known_error": "On 20 ferromagnetic metals in our tests, given their measured structures and orders, it had the measured easy direction for 15 and the anisotropy constant within a factor of two for 10, but another order can reverse its sign."}, "notes": ["These values belong to the calculated collinear order, which may well not be the real one, and another order would have others.", "The finest k-mesh has 1,800 points, with 153 empty bands and a smearing of 0.1 eV.", "In the calculated order, spins are parallel out to 3.92 Å, and opposed in all of the Ru–Ru pairs at 5.96 Å and in half at 6.86 Å. The real crystal's pattern can be another.", "An element's sites are numbered as they come in the structure.", "The remaining notes are on the crystal's structure and ground state.", "Without a U, r²SCAN can turn an insulating oxide or halide with moments into a metal.", "r²SCAN can give a metal moments that are too large, or that the real one lacks, and can choose the wrong order."], "caution": "The crystal's structure or ground state is in some doubt; see the notes after the results.", "values": {"anisotropy_constant_MJ_per_m3": null}, "structure": {"cell": {"a": 3.916, "b": 5.961, "c": 11.73}, "sites": [["Ba", "2a", 0, 0, 0], ["Sr", "4j", 0.5, 0, 0.2885], ["Ru", "2c", 0.5, 0.5, 0], ["O", "2d", 0.5, 0, 0.5], ["O", "8l", 0, 0.2353, 0.3739]], "relaxed_in": "r²SCAN", "starting_structure": "a calculated one from the Alexandria database"}, "ground_state": {"method": "r²SCAN", "program": "dft", "energy_above_hull_meV_per_atom": 0, "magnetic_order": "antiferromagnetic"}, "notes_on_the_results": {"notes": ["None of the figures below is given as a value, since it is an oxide or a halide that comes out as a metal, which is often false and then spoils the anisotropy.", "Spin–orbit coupling is added to the collinear state by second variation. In r²SCAN the spin moments within atomic spheres are Ru ±1.09, O1 ±0.20, O2 ±0.05 μB.", "The easiest direction comes out as [0 1 −0.01]. Spins along [0 0.02 1] cost 0.160 meV per magnetic atom more, and along a, the hardest, 0.224. The barrier between the first two is K = 0.188 MJ/m³, to within about 0.239 from the k-points and their smearing. The order has less symmetry than the crystal, and this is for the domain whose spins are reversed by the shortest step along [1 1 −1] and kept by that along [111].", "Orbital moments within atomic spheres, in second variation, with the spins along [0 1 −0.01] and then along [0 0.02 1], and positive where parallel to the atom's spin: Ru 0.046 and 0.061; O1 0.006 and 0.006; O2 0.003 and 0.003 μB.", "The remaining notes are on the crystal's structure and ground state.", "The ground state leaves out spin–orbit coupling, which is strong on Ru, and can change or remove the moments, and with them the order and any gap."]}, "run_times": {"this_property": ["r²SCAN single point with force-theorem magnetic anisotropy, 2 runs (18 atoms, 225 k-points, spin-polarised): 95 s and 8.1 min (1,800-point k-mesh for the non-self-consistent bands) on 16 vCPUs (AMD EPYC).", "pymatgen, Ewald sums of magnetic dipoles: 1 s on 4 vCPUs (AMD EPYC).", "Together these used 2.6 vCPU-hours."]}}